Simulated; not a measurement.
{"title": "On bare Cu₂O(111), Al(CH₃)₃ converts the oxide: one Cu atom leaves with CH₃ ligands, and the rest of the reagent stays", "sort": "conversion", "process": "A model of a step in thermal atomic layer etching. Materials and reagents are varied systematically, so this pair needn't be a known or workable etch.", "surface": "bare Cu₂O(111). The reacting atom is one of the top Cu atoms, chosen for its low coordination. It starts with 1 O as neighbours.", "notation": "Each energy is that of its equation's right side less the left, so it's negative where energy is released. What isn't in square brackets is a gas.", "series": [{"series": "On oxides, Al(CH₃)₃ converts the oxide: a metal atom leaves with CH₃ ligands, and the rest of the reagent stays", "what_changes": "the surface", "here": "bare Cu₂O(111)"}, {"series": "On bare Cu₂O(111), a reagent converts the oxide: one Cu atom leaves with CH₃ ligands, and the rest of the reagent stays", "what_changes": "the reagent", "here": "Al(CH₃)₃"}, {"series": "On bare Cu₂O(111), M(CH₃)₃ converts the oxide: one Cu atom leaves with CH₃ ligands, and the rest of the reagent stays", "what_changes": "the central atom M", "here": "Al"}], "method": {"slab": "The slab was cut from the bulk crystal, with 4 trilayers, of which the lowest 2 are held. Its back is bare and relaxed. A search with a learned potential then led to a lower form of its top, which DFT confirmed and relaxed. For this record DFT relaxed all but the 48 held atoms of the slab's 96 (Cu₆₄O₃₂), in a periodic cell of 11.96 by 11.96 Å at 120° (1.24 nm²) that is 27.5 Å high.", "dft": "Plane-wave PAW DFT in our DFT code, with a cutoff of 570 eV (around which the plane waves fade out), the Γ point alone, Gaussian smearing of 0.02 eV and a dipole correction. Each gas is one molecule in a box, at the same cutoff. Structures were converged on r²SCAN+rVV10's own forces, to 0.03 eV/Å unless a doubt says otherwise, by our optimiser, in which a learned potential only chooses the next point. Each energy is then a single point with a search for lower electronic states, magnetic ones included. The values in HSE06-D3(BJ), rev-vdW-DF2 and RPBE are such single points on r²SCAN+rVV10's structures, and not those methods' own minima or saddles. RPBE has no dispersion term, so can put a state that dispersion binds, as it does a large adsorbed molecule, far too high.", "search": "Each changed surface was searched with the potential PET-MAD-S 1.6, learned from r²SCAN without spin, with D3(BJ) added, in 432 relaxations from random starts, short hot dynamics, ligands placed anew and hops of anions. Only forms in which every ligand is whole and bonded to some metal atom or the new centre, and no other metal atom has moved by over 1.6 Å, were counted. Those counts include a deeper search, from new starts and with more moves of anions, for the surface with 1 Al in place of its Cu atom, and 2 CH₃ adsorbed. Molecules' shapes and spins were searched with the learned potential OrbMol-v2. DFT relaxed the lowest one or few of each, and its own lowest is given. A lower form may exist."}, "known_errors": ["This sort of step hasn't been checked against measurements on surfaces.", "A search with twice the effort and another seed led DFT to a form of one of the changed surfaces over 0.1 eV lower in 11 of 46 repeated cases (by up to 1.33 eV). Those repeats were made without any deeper search. On halides, slabs with 1.5 to 2.1 times the atoms changed 12 cases' energies by 0.076 eV on average (2.1% of their mean size), and by at most 0.22. VASP, on the same structures and where it found the same total moments, changed 26 cases' energies by 0.035 eV on average (1.3% of their mean size), and by at most 0.18. A finer k-mesh changed 24 cases' energies by 0.007 eV on average (0.2% of their mean size), and by at most 0.08.", "With two or more ligands on the atom, one search alone can miss a far lower form. ", "Molecules and crystals passed our check of the changes between like cases, against measured or tabulated enthalpies, which include the vibrations that these energies lack. r²SCAN+rVV10's mean errors, with their shares of the enthalpies' mean size, were 0.17 eV (5%) for 19 sublimations of halides, 0.10 eV (9%) for 13 gaseous dimers and adducts, 0.31 eV (33%) for 9 gas reactions that each exchange two to four F for Cl (half of it from InF₃ alone) and 0.33 eV (35%) for 4 reactions that form gaseous acetylacetonates. In the first two groups its values mostly lie above the enthalpies. On r²SCAN+rVV10's structures the four shares were 4, 8, 50 and 52% in HSE06-D3(BJ); 11, 10, 39 and 46% in rev-vdW-DF2; 43, 42, 41 and 53% in RPBE; 4, 5, 35 and 24% in ωB97M-V.", "Energies are electronic ones, extrapolated to no smearing, with no zero-point, thermal or entropy terms and no spin–orbit coupling. They hold for this slab and coverage, and the slab's size wasn't varied for this case.", "These are differences between minima. No barrier was calculated, nor any decomposition of the ligands, and each gas is the one written molecule, though some would condense or form larger ones.", "A conversion counts from the free reagent and the bare surface, so it includes the binding of all that stays. The merely adsorbed reagent may lie far lower, so a negative value doesn't show that the oxide is etched."], "doubts": ["This is the stoichiometric face, whose singly bonded Cu atoms move easily. A face without them may be more stable, and wasn't tried."], "values": [{"quantity": "energy of the conversion", "definition": "[the starting surface] + Al(CH₃)₃ → [the surface with 1 Al in place of its Cu atom, and 2 CH₃ adsorbed] + Cu(CH₃)", "eV": {"r²SCAN+rVV10": -1.41, "HSE06-D3(BJ)": -1.9, "rev-vdW-DF2": -1.51, "RPBE": -0.92}, "agreement": "The 3 methods with dispersion agree on the sign, and span 0.49 eV, or 35% of r²SCAN+rVV10's value. RPBE, without dispersion, has the same sign as r²SCAN+rVV10."}], "states": {"about": "All of these are r²SCAN+rVV10's, unless a key names another method. An atom's number is its place in the cell, and a bonded neighbour is any atom within about 1.3 times the sum of the covalent radii. A slab's gap and edges are those of the whole thin slab at its k-points, surface states and underside included, so they aren't the material's own. Where a molecule has no bound empty level, its LUMO is a state of its box. The dipole is the whole cell's, and is positive where its positive end is on top. Numbers differ from state to state. Positions are those of the reacting atom, its ligands and their bonded neighbours, or of the atoms around a vacancy, with the vacuum along +z.", "each": [{"state": "the starting surface", "formula": "Cu₆₄O₃₂", "bonded_neighbours_Å": {"Cu80": "O72 1.89, Cu81 2.40, Cu87 2.43, Cu61 2.48, Cu90 2.52"}, "bonds_that_tie_it_to_the_surface_Å": {"Cu80": [1.89]}, "bader_charges_e": {"Cu80": 0.33}, "gap_eV": {"r²SCAN+rVV10": 0.86, "HSE06-D3(BJ)": 2.01}, "band_edges_from_the_vacuum_eV": {"r²SCAN+rVV10": {"highest_filled": -5.03, "lowest_empty": -4.17}, "HSE06-D3(BJ)": {"highest_filled": -5.62, "lowest_empty": -3.61}}, "dipole_e_Å": 0.13, "positions_Å": "Cu61 1.25 4.76 11.30; O72 2.68 5.70 12.08; Cu80 2.26 4.59 13.55; Cu81 1.13 2.50 13.93; Cu87 3.98 2.90 13.88; Cu90 -0.21 4.98 13.88"}, {"state": "Al(CH₃)₃", "formula": "AlC₃H₉", "bonded_neighbours_Å": {"Al1": "C2 1.95, C10 1.95, C6 1.95"}, "bader_charges_e": {"Al1": 2.35, "C10": -0.75}}, {"state": "the surface with 1 Al in place of its Cu atom, and 2 CH₃ adsorbed", "formula": "AlCu₆₃C₂H₆O₃₂", "other_starts_relaxed_by_dft_lie_higher_by_eV": [0.11, 0.26], "bonded_neighbours_Å": {"Al96": "O94 1.80, O72 1.82, O73 1.83, C97 1.96"}, "bonds_that_tie_it_to_the_surface_Å": {"Al96": [1.8, 1.82, 1.83]}, "ligands'_bonds_to_metal_atoms_Å": ["CH₃: C97–Al96 1.96", "CH₃: C101–Cu79 2.02, C101–Cu86 1.98"], "bader_charges_e": {"Al96": 2.5, "C97": -0.74, "C101": -0.39, "sum over the ligands": -1.09}, "gap_eV": {"r²SCAN+rVV10": 0.91, "HSE06-D3(BJ)": 2.06}, "band_edges_from_the_vacuum_eV": {"r²SCAN+rVV10": {"highest_filled": -4.81, "lowest_empty": -3.9}, "HSE06-D3(BJ)": {"highest_filled": -5.48, "lowest_empty": -3.43}}, "dipole_e_Å": 0.25, "positions_Å": "O72 2.73 5.46 12.46; O73 2.35 2.75 13.47; Cu79 5.64 0.48 13.90; Cu86 4.89 2.39 14.97; O94 4.79 4.10 14.08; Al96 3.02 4.40 13.91; C97 2.29 5.16 15.56; H98 1.68 4.47 16.15; H99 3.11 5.50 16.21; H100 1.67 6.04 15.36; C101 5.40 0.71 15.89; H102 4.78 -0.18 16.04; H103 6.42 0.52 16.23; H104 4.99 1.43 16.64"}, {"state": "Cu(CH₃)", "formula": "CuCH₃", "bonded_neighbours_Å": {"Cu1": "C2 1.85"}, "bader_charges_e": {"Cu1": 0.2, "C2": -0.22}, "homo_lumo_gap_eV": {"r²SCAN+rVV10": 2.91, "HSE06-D3(BJ)": 3.79}, "positions_Å": "Cu1 7.74 8.53 6.84; C2 8.09 8.15 8.62; H3 8.48 7.14 8.69; H4 8.81 8.87 8.99; H5 7.15 8.23 9.18"}]}, "run_times": ["r²SCAN+rVV10 relaxation in our DFT code, with the learned potential PET-MAD choosing the steps, 5 runs (96 to 104 atoms): 51 to 153 s each on 16 vCPUs (AMD EPYC).", "r²SCAN+rVV10 single point in our DFT code, with a search for lower electronic states, 5 runs (96 to 104 atoms): 129 to 381 s each on 16 vCPUs (AMD EPYC, Intel Xeon).", "search for low forms with the learned potential PET-MAD and D3(BJ), 3 runs (96 to 104 atoms): 1,368 to 2,227 s each on 16 vCPUs (AMD EPYC, Intel Xeon).", "search for low forms with the learned potential PET-MAD and D3(BJ), 2 runs (96 to 104 atoms): 1,386 to 1,733 s each on 32 vCPUs (AMD EPYC).", "rev-vdW-DF2 single point in our DFT code, with a search for lower electronic states, 2 runs (96 to 104 atoms): 81 to 97 s each on 16 vCPUs (AMD EPYC).", "RPBE single point in our DFT code, with a search for lower electronic states, 2 runs (96 to 104 atoms): 65 to 109 s each on 16 vCPUs (AMD EPYC, Intel Xeon).", "HSE06-D3(BJ) single point in our DFT code, with a search for lower electronic states, 2 runs (96 to 104 atoms): 19 to 25 s each on one H200.", "search for a molecule's low forms with the learned potential OrbMol-v2, 2 runs (5 to 13 atoms): 17 to 18 s each on 8 vCPUs (AMD EPYC).", "r²SCAN+rVV10 relaxation of a molecule in our DFT code, with the learned potential OrbMol-v2 choosing the steps, 2 runs (5 to 13 atoms): 20 to 37 s each on 16 vCPUs (AMD EPYC).", "r²SCAN+rVV10 single point of a molecule in our DFT code, with a search for lower electronic states, 2 runs (5 to 13 atoms): 50 to 129 s each on 8 vCPUs (AMD EPYC).", "rev-vdW-DF2 single point of a molecule in our DFT code, with a search for lower electronic states, 2 runs (5 to 13 atoms): 33 to 36 s each on 8 vCPUs (AMD EPYC).", "RPBE single point of a molecule in our DFT code, with a search for lower electronic states, 2 runs (5 to 13 atoms): 19 to 23 s each on 8 vCPUs (AMD EPYC).", "HSE06-D3(BJ) single point of a molecule in our DFT code, with a search for lower electronic states, 2 runs (5 to 13 atoms): 41 to 53 s each on 8 vCPUs (AMD EPYC).", "a run of our DFT code that needed more memory, 2 runs (5 to 13 atoms): 31 to 94 s each on 8 vCPUs (AMD EPYC).", "ωB97M-V single point of a molecule in our DFT code, with a search for lower electronic states, 2 runs (5 to 13 atoms): 14 to 19 s each on one H200."]}